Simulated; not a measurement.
{"formula": "Ba2MoO5", "space_group": "P1", "property": "Raman spectrum", "method": {"name": "harmonic modes at Γ, from force constants, Born charges and Raman tensors by perturbation theory in r²SCAN, with Placzek's formula for a powder's areas at 532 nm and 300 K, off resonance", "program": "The DFT code, with our own scripts for the modes, their symmetries and their areas", "known_error": "In our tests on 40 insulators, half of 110 measured Raman lines were met within 1.4%, and nine in ten within 7%; the line of largest area was the one that is measured strongest in 8 of 10 crystals (whose spectra we took from memory), and no efficiency was set against a measured one."}, "notes": ["Strongest means of largest area. Widths aren't calculated, and a narrow line may stand taller.", "Only a few kinds of bond are examined in naming a mode's motion, so it may also stretch others.", "Polar modes are given at their transverse frequencies, with only the Raman area that is scattered within about 15 cm⁻¹ of those. Their longitudinal and oblique waves scatter at other frequencies, and are left out of the lines, the total and the shares.", "Stability away from Γ wasn't calculated.", "The remaining notes are on the crystal's structure and ground state.", "The gap in r²SCAN is typically 20 to 30% too narrow, by our tests."], "caution": "Some of these results are doubtful; see the notes after them.", "values": {"lines_allowed_by_symmetry": 93, "strongest_line_cm-1": 152, "strongest_line_percent_of_area": 13, "strongest_line_efficiency_1e-9_per_cm_per_sr": 150, "total_efficiency_1e-9_per_cm_per_sr": 1200, "lines": [{"frequency_cm-1": 41, "symmetry": "A", "area_percent_of_strongest": null, "kinetic_energy_and_motion": "Ba 57%, Mo 23%, O 20%"}, {"frequency_cm-1": 43, "symmetry": "A", "area_percent_of_strongest": null, "kinetic_energy_and_motion": "Ba 55%, Mo 26%, O 19%"}, {"frequency_cm-1": 44, "symmetry": "A", "area_percent_of_strongest": null, "kinetic_energy_and_motion": "Ba 54%, Mo 28%, O 18%"}, {"frequency_cm-1": 49, "symmetry": "A", "area_percent_of_strongest": null, "kinetic_energy_and_motion": "Ba 83%"}, {"frequency_cm-1": 50, "symmetry": "A", "area_percent_of_strongest": "<1", "kinetic_energy_and_motion": "Ba 59%, Mo 21%, O 20%"}, {"frequency_cm-1": 54, "symmetry": "A", "area_percent_of_strongest": "<1", "kinetic_energy_and_motion": "Ba 80%"}, {"frequency_cm-1": 59, "symmetry": "A", "area_percent_of_strongest": 5, "kinetic_energy_and_motion": "Ba 86%"}, {"frequency_cm-1": 60, "symmetry": "A", "area_percent_of_strongest": 4, "kinetic_energy_and_motion": "Ba 86%"}, {"frequency_cm-1": 67, "symmetry": "A", "area_percent_of_strongest": 4, "kinetic_energy_and_motion": "Ba 64%, Mo 19%, O 17%"}, {"frequency_cm-1": 70, "symmetry": "A", "area_percent_of_strongest": 2, "kinetic_energy_and_motion": "Ba 64%, O 21%"}, {"frequency_cm-1": 77, "symmetry": "A", "area_percent_of_strongest": 3, "kinetic_energy_and_motion": "Ba 54%, O 24%, Mo 22%"}, {"frequency_cm-1": 77, "symmetry": "A", "area_percent_of_strongest": 2, "kinetic_energy_and_motion": "Ba 71%, O 17%"}, {"frequency_cm-1": 79, "symmetry": "A", "area_percent_of_strongest": "<1", "kinetic_energy_and_motion": "Ba 55%, Mo 24%, O 21%"}, {"frequency_cm-1": 80, "symmetry": "A", "area_percent_of_strongest": 2, "kinetic_energy_and_motion": "Ba 53%, O 26%, Mo 21%"}, {"frequency_cm-1": 81, "symmetry": "A", "area_percent_of_strongest": 1, "kinetic_energy_and_motion": "Ba 73%, O 17%"}, {"frequency_cm-1": 86, "symmetry": "A", "area_percent_of_strongest": "<1", "kinetic_energy_and_motion": "Ba 47%, Mo 31%, O 22%"}, {"frequency_cm-1": 87, "symmetry": "A", "area_percent_of_strongest": 1, "kinetic_energy_and_motion": "Ba 80%"}, {"frequency_cm-1": 88, "symmetry": "A", "area_percent_of_strongest": "<1", "kinetic_energy_and_motion": "Ba 69%, O 17%"}, {"frequency_cm-1": 94, "symmetry": "A", "area_percent_of_strongest": 3, "kinetic_energy_and_motion": "Mo 36%, O 33%, Ba 31%; shifts MoO₄ groups"}, {"frequency_cm-1": 94, "symmetry": "A", "area_percent_of_strongest": 2, "kinetic_energy_and_motion": "Ba 47%, Mo 29%, O 23%"}, {"frequency_cm-1": 95, "symmetry": "A", "area_percent_of_strongest": 4, "kinetic_energy_and_motion": "Ba 37%, O 32%, Mo 30%"}, {"frequency_cm-1": 97, "symmetry": "A", "area_percent_of_strongest": 2, "kinetic_energy_and_motion": "Mo 47%, O 32%, Ba 21%; shifts MoO₄ groups"}, {"frequency_cm-1": 99, "symmetry": "A", "area_percent_of_strongest": 3, "kinetic_energy_and_motion": "Ba 47%, Mo 31%, O 22%"}, {"frequency_cm-1": 101, "symmetry": "A", "area_percent_of_strongest": 3, "kinetic_energy_and_motion": "Mo 42%, O 30%, Ba 28%; shifts MoO₄ groups"}, {"frequency_cm-1": 101, "symmetry": "A", "area_percent_of_strongest": 2, "kinetic_energy_and_motion": "Ba 57%, Mo 23%, O 20%"}, {"frequency_cm-1": 104, "symmetry": "A", "area_percent_of_strongest": 1, "kinetic_energy_and_motion": "Ba 51%, Mo 30%, O 20%"}, {"frequency_cm-1": 116, "symmetry": "A", "area_percent_of_strongest": 2, "kinetic_energy_and_motion": "Ba 67%, Mo 17%, O 16%"}, {"frequency_cm-1": 117, "symmetry": "A", "area_percent_of_strongest": 1, "kinetic_energy_and_motion": "Ba 58%, Mo 23%, O 19%"}, {"frequency_cm-1": 118, "symmetry": "A", "area_percent_of_strongest": "<1", "kinetic_energy_and_motion": "O 50%, Ba 39%"}, {"frequency_cm-1": 120, "symmetry": "A", "area_percent_of_strongest": 2, "kinetic_energy_and_motion": "Ba 53%, Mo 28%, O 19%"}, {"frequency_cm-1": 124, "symmetry": "A", "area_percent_of_strongest": 1, "kinetic_energy_and_motion": "O 78%, Ba 18%; turns MoO₄ groups"}, {"frequency_cm-1": 125, "symmetry": "A", "area_percent_of_strongest": 1, "kinetic_energy_and_motion": "O 74%, Ba 20%; turns MoO₄ groups"}, {"frequency_cm-1": 129, "symmetry": "A", "area_percent_of_strongest": "<1", "kinetic_energy_and_motion": "Ba 81%, O 17%"}, {"frequency_cm-1": 134, "symmetry": "A", "area_percent_of_strongest": "<1", "kinetic_energy_and_motion": "O 51%, Ba 48%"}, {"frequency_cm-1": 150, "symmetry": "A", "area_percent_of_strongest": 4, "kinetic_energy_and_motion": "Ba 87%"}, {"frequency_cm-1": 152, "symmetry": "A", "area_percent_of_strongest": 100, "kinetic_energy_and_motion": "Ba 84%, O 16%"}, {"frequency_cm-1": 155, "symmetry": "A", "area_percent_of_strongest": "<1", "kinetic_energy_and_motion": "Ba 63%, O 37%"}, {"frequency_cm-1": 199, "symmetry": "A", "area_percent_of_strongest": 4, "kinetic_energy_and_motion": "O 91%; turns MoO₄ groups"}, {"frequency_cm-1": 202, "symmetry": "A", "area_percent_of_strongest": 3, "kinetic_energy_and_motion": "O 91%; turns MoO₄ groups"}, {"frequency_cm-1": 202, "symmetry": "A", "area_percent_of_strongest": 2, "kinetic_energy_and_motion": "O 93%; turns MoO₄ groups"}, {"frequency_cm-1": 206, "symmetry": "A", "area_percent_of_strongest": 2, "kinetic_energy_and_motion": "O 91%; turns MoO₄ groups"}, {"frequency_cm-1": 208, "symmetry": "A", "area_percent_of_strongest": 5, "kinetic_energy_and_motion": "O 95%; turns MoO₄ groups"}, {"frequency_cm-1": 211, "symmetry": "A", "area_percent_of_strongest": 5, "kinetic_energy_and_motion": "O 97%; turns MoO₄ groups"}, {"frequency_cm-1": 213, "symmetry": "A", "area_percent_of_strongest": 1, "kinetic_energy_and_motion": "O 96%; turns MoO₄ groups"}, {"frequency_cm-1": 215, "symmetry": "A", "area_percent_of_strongest": 1, "kinetic_energy_and_motion": "O 97%; turns MoO₄ groups"}, {"frequency_cm-1": 220, "symmetry": "A", "area_percent_of_strongest": 2, "kinetic_energy_and_motion": "O 95%"}, {"frequency_cm-1": 221, "symmetry": "A", "area_percent_of_strongest": 2, "kinetic_energy_and_motion": "O 95%"}, {"frequency_cm-1": 235, "symmetry": "A", "area_percent_of_strongest": 16, "kinetic_energy_and_motion": "O 98%"}, {"frequency_cm-1": 236, "symmetry": "A", "area_percent_of_strongest": 34, "kinetic_energy_and_motion": "O 99%"}, {"frequency_cm-1": 249, "symmetry": "A", "area_percent_of_strongest": 36, "kinetic_energy_and_motion": "O 97%"}, {"frequency_cm-1": 252, "symmetry": "A", "area_percent_of_strongest": 23, "kinetic_energy_and_motion": "O 97%"}, {"frequency_cm-1": 290, "symmetry": "A", "area_percent_of_strongest": 4, "kinetic_energy_and_motion": "O 87%"}, {"frequency_cm-1": 291, "symmetry": "A", "area_percent_of_strongest": 5, "kinetic_energy_and_motion": "O 94%; bends MoO₄ groups"}, {"frequency_cm-1": 299, "symmetry": "A", "area_percent_of_strongest": 6, "kinetic_energy_and_motion": "O 94%; bends MoO₄ groups"}, {"frequency_cm-1": 305, "symmetry": "A", "area_percent_of_strongest": 20, "kinetic_energy_and_motion": "O 97%; bends MoO₄ groups"}, {"frequency_cm-1": 307, "symmetry": "A", "area_percent_of_strongest": 18, "kinetic_energy_and_motion": "O 97%; bends MoO₄ groups"}, {"frequency_cm-1": 315, "symmetry": "A", "area_percent_of_strongest": 14, "kinetic_energy_and_motion": "O 96%; bends MoO₄ groups"}, {"frequency_cm-1": 316, "symmetry": "A", "area_percent_of_strongest": 13, "kinetic_energy_and_motion": "O 96%; bends MoO₄ groups"}, {"frequency_cm-1": 319, "symmetry": "A", "area_percent_of_strongest": 23, "kinetic_energy_and_motion": "O 96%; bends MoO₄ groups"}, {"frequency_cm-1": 328, "symmetry": "A", "area_percent_of_strongest": 6, "kinetic_energy_and_motion": "O 91%; bends MoO₄ groups"}, {"frequency_cm-1": 343, "symmetry": "A", "area_percent_of_strongest": 3, "kinetic_energy_and_motion": "O 84%; bends MoO₄ groups"}, {"frequency_cm-1": 351, "symmetry": "A", "area_percent_of_strongest": 2, "kinetic_energy_and_motion": "O 81%, Mo 19%; bends MoO₄ groups"}, {"frequency_cm-1": 352, "symmetry": "A", "area_percent_of_strongest": 2, "kinetic_energy_and_motion": "O 82%, Mo 17%; bends MoO₄ groups"}, {"frequency_cm-1": 353, "symmetry": "A", "area_percent_of_strongest": 2, "kinetic_energy_and_motion": "O 83%, Mo 16%; bends MoO₄ groups"}, {"frequency_cm-1": 356, "symmetry": "A", "area_percent_of_strongest": 5, "kinetic_energy_and_motion": "O 86%; bends MoO₄ groups"}, {"frequency_cm-1": 358, "symmetry": "A", "area_percent_of_strongest": 4, "kinetic_energy_and_motion": "O 85%; bends MoO₄ groups"}, {"frequency_cm-1": 361, "symmetry": "A", "area_percent_of_strongest": 3, "kinetic_energy_and_motion": "O 87%; bends MoO₄ groups"}, {"frequency_cm-1": 362, "symmetry": "A", "area_percent_of_strongest": 7, "kinetic_energy_and_motion": "O 87%; bends MoO₄ groups"}, {"frequency_cm-1": 364, "symmetry": "A", "area_percent_of_strongest": 4, "kinetic_energy_and_motion": "O 87%; bends MoO₄ groups"}, {"frequency_cm-1": 368, "symmetry": "A", "area_percent_of_strongest": 2, "kinetic_energy_and_motion": "O 94%"}, {"frequency_cm-1": 369, "symmetry": "A", "area_percent_of_strongest": 2, "kinetic_energy_and_motion": "O 86%; bends MoO₄ groups"}, {"frequency_cm-1": 370, "symmetry": "A", "area_percent_of_strongest": 3, "kinetic_energy_and_motion": "O 87%; bends MoO₄ groups"}, {"frequency_cm-1": 372, "symmetry": "A", "area_percent_of_strongest": 6, "kinetic_energy_and_motion": "O 89%; bends MoO₄ groups"}, {"frequency_cm-1": 385, "symmetry": "A", "area_percent_of_strongest": "<1", "kinetic_energy_and_motion": "O 87%"}, {"frequency_cm-1": 390, "symmetry": "A", "area_percent_of_strongest": "<1", "kinetic_energy_and_motion": "O 93%"}, {"frequency_cm-1": 417, "symmetry": "A", "area_percent_of_strongest": 3, "kinetic_energy_and_motion": "O 95%"}, {"frequency_cm-1": 419, "symmetry": "A", "area_percent_of_strongest": 21, "kinetic_energy_and_motion": "O 96%"}, {"frequency_cm-1": 783, "symmetry": "A", "area_percent_of_strongest": "<1", "kinetic_energy_and_motion": "O 78%, Mo 22%; stretches Mo–O antisymmetrically"}, {"frequency_cm-1": 785, "symmetry": "A", "area_percent_of_strongest": "<1", "kinetic_energy_and_motion": "O 77%, Mo 23%; stretches Mo–O antisymmetrically"}, {"frequency_cm-1": 795, "symmetry": "A", "area_percent_of_strongest": "<1", "kinetic_energy_and_motion": "O 79%, Mo 21%; stretches Mo–O antisymmetrically"}, {"frequency_cm-1": 807, "symmetry": "A", "area_percent_of_strongest": 2, "kinetic_energy_and_motion": "O 85%; stretches Mo–O antisymmetrically"}, {"frequency_cm-1": 810, "symmetry": "A", "area_percent_of_strongest": 18, "kinetic_energy_and_motion": "O 85%; stretches Mo–O antisymmetrically"}, {"frequency_cm-1": 811, "symmetry": "A", "area_percent_of_strongest": 10, "kinetic_energy_and_motion": "O 84%, Mo 16%; stretches Mo–O antisymmetrically"}, {"frequency_cm-1": 813, "symmetry": "A", "area_percent_of_strongest": 2, "kinetic_energy_and_motion": "O 85%; stretches Mo–O antisymmetrically"}, {"frequency_cm-1": 817, "symmetry": "A", "area_percent_of_strongest": 10, "kinetic_energy_and_motion": "O 78%, Mo 22%; stretches Mo–O antisymmetrically"}, {"frequency_cm-1": 831, "symmetry": "A", "area_percent_of_strongest": 2, "kinetic_energy_and_motion": "O 77%, Mo 22%; stretches Mo–O antisymmetrically"}, {"frequency_cm-1": 860, "symmetry": "A", "area_percent_of_strongest": 2, "kinetic_energy_and_motion": "O 80%, Mo 19%; stretches Mo–O antisymmetrically"}, {"frequency_cm-1": 863, "symmetry": "A", "area_percent_of_strongest": 5, "kinetic_energy_and_motion": "O 80%, Mo 20%; stretches Mo–O antisymmetrically"}, {"frequency_cm-1": 871, "symmetry": "A", "area_percent_of_strongest": 3, "kinetic_energy_and_motion": "O 79%, Mo 21%; stretches Mo–O antisymmetrically"}, {"frequency_cm-1": 890, "symmetry": "A", "area_percent_of_strongest": 13, "kinetic_energy_and_motion": "O 99%; stretches Mo–O symmetrically"}, {"frequency_cm-1": 890, "symmetry": "A", "area_percent_of_strongest": 66, "kinetic_energy_and_motion": "O 99%; stretches Mo–O symmetrically"}, {"frequency_cm-1": 890, "symmetry": "A", "area_percent_of_strongest": 78, "kinetic_energy_and_motion": "O 99%; stretches Mo–O symmetrically"}, {"frequency_cm-1": 891, "symmetry": "A", "area_percent_of_strongest": 91, "kinetic_energy_and_motion": "O 100%; stretches Mo–O symmetrically"}], "optical_modes_by_where_symmetry_allows_them": {"Raman and infrared": "93A"}, "mean_electronic_permittivity": 3.33}, "structure": {"cell": {"a": 4.436, "b": 11.704, "c": 11.982, "alpha": 90, "beta": 90.26, "gamma": 90.21}, "sites": [["Ba", "1a", 0, 0, 0], ["Ba", "1a", 0.0018, 0.0304, 0.3561], ["Ba", "1a", 0.0064, 0.53, 0.2794], ["Ba", "1a", 0.0198, 0.5007, 0.6353], ["Ba", "1a", 0.5083, 0.2306, 0.1346], ["Ba", "1a", 0.5209, 0.7013, 0.8562], ["Ba", "1a", 0.5223, 0.2012, 0.779], ["Ba", "1a", 0.5331, 0.7308, 0.5002], ["Mo", "1a", 0.1089, 0.929, 0.695], ["Mo", "1a", 0.4198, 0.8022, 0.1953], ["Mo", "1a", 0.4245, 0.3026, 0.4403], ["Mo", "1a", 0.9354, 0.4287, 0.9403], ["O", "1a", 0.0115, 0.8873, 0.5569], ["O", "1a", 0.0146, 0.8332, 0.8061], ["O", "1a", 0.0149, 0.1179, 0.1749], ["O", "1a", 0.021, 0.5733, 0.9057], ["O", "1a", 0.0226, 0.0733, 0.7291], ["O", "1a", 0.0281, 0.618, 0.4603], ["O", "1a", 0.0247, 0.8067, 0.1957], ["O", "1a", 0.0287, 0.3331, 0.8292], ["O", "1a", 0.0295, 0.3083, 0.4399], ["O", "1a", 0.0326, 0.3876, 0.0785], ["O", "1a", 0.504, 0.9239, 0.696], ["O", "1a", 0.5073, 0.1579, 0.4064], ["O", "1a", 0.5111, 0.1128, 0.9597], ["O", "1a", 0.508, 0.658, 0.2298], ["O", "1a", 0.5139, 0.8979, 0.3067], ["O", "1a", 0.5174, 0.3976, 0.3284], ["O", "1a", 0.5162, 0.8441, 0.0575], ["O", "1a", 0.5225, 0.6134, 0.6753], ["O", "1a", 0.5251, 0.3447, 0.578], ["O", "1a", 0.5402, 0.4228, 0.9394]], "relaxed_in": "r²SCAN", "starting_structure": "a calculated one from the Alexandria database"}, "ground_state": {"method": "r²SCAN", "program": "dft", "energy_above_hull_meV_per_atom": 77, "magnetic_order": "none"}, "notes_on_the_results": {"notes": ["Its lines under 50 cm⁻¹ aren't counted among the strongest, in the shares or in the efficiencies. They lie close to the laser's own line, and their areas go nearly as the inverse square of an unsure frequency. As calculated, and in percent of the strongest line above 50 cm⁻¹, those areas are 1 at 41, 2 at 43, under 1 at 44 and under 1 at 49 cm⁻¹.", "The line at 891 cm⁻¹ is 91% as strong as the strongest, so a small error could make them change places.", "In the vibration at 152 cm⁻¹, with the largest move of an atom taken as 0.1 Å, the first-order changes of length include −0.03 to +0.08 Å for Ba–O (2.40 to 2.88 Å long, and changing most at 2.51).", "For the three strongest lines above 50 cm⁻¹, the sites with at least 15% of the kinetic energy are: Ba4 (18%) and Ba8 (18%) in the A line at 152 cm⁻¹; O20 (18%) and O4 (16%) in the A line at 891 cm⁻¹; O9 (16%) and O12 (15%) in the A line at 890 cm⁻¹. An element's sites are numbered in the structure's order.", "With a least direct gap of only 2.72 eV in r²SCAN, the Raman strengths are rough, and in our test a gap of 1.2 eV gave ZnO the wrong strongest line. They grow fast as a gap narrows, so any error in the gap shows in them, and a laser of 2.33 eV that is near the real gap, or above it, gives other strengths, by resonance.", "The remaining notes are on the crystal's structure and ground state.", "The crystal lies 77 meV per atom above another structure of this formula, one built by analogy with a form of Ba₂IrO₅, in space group Pna2_1."]}, "run_times": {"this_property": ["r²SCAN DFPT Γ-point phonons, permittivity and Born charges with their ground state (32 atoms, 24 k-points, further k-points of its own for the field's response): 2.5 min on 16 vCPUs (AMD EPYC 9R45).", "r²SCAN DFPT Raman tensors and χ⁽²⁾ with their ground state (32 atoms, 20 k-points, further k-points of its own for the field's response): 5.5 min on 16 vCPUs (Intel Xeon).", "Together these used 2.1 vCPU-hours."]}}